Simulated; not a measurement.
{"material": "amorphous SiO₂/largely crystalline HfO₂ with an oxide layer of 75% Be and 25% Ge", "family": "dipole layers between amorphous silica and largely crystalline hafnia", "design": {"dopant": "Be", "codopant": "Ge", "share": 25}, "added_cations_1e14_per_cm2": {"Be": 5.44, "Ge": 1.81}, "method": "Learned potentials made this structure. NEP89 quenched the two films, and PET-MAD relaxed them, and then, with every mass set to 25 u, melted the middle of the stack at 5000 K, held it at 3200 K for 4.5 ps, cooled it to 1400 K in 9 ps and then to 100 K, and relaxed it. r²SCAN at 500 eV (PAW, Γ point, dipole correction) then relaxed it for up to 12 steps, towards 0.12 eV/Å. Atoms tagged 0 stayed where the potentials put them, and those tagged 2 moved as one body. The undoped stacks' and crystalline oxides' values were calculated beforehand in the DFT code, with the same PAW files. A threshold shift is the vacuum step of a blank, which is the same stack with a layer of HfO₂, less this stack's.", "check_against_measurements": "This method missed its check: for six elements, differences between mean shifts were 0.32 V off, where 0.25 was allowed and predicting no change gives 0.44. That supports a large change's direction, and not its size. The other quantities are unchecked. No measured shift was compared for Be. No measured shift was compared for Ge.", "limits": "There is no silicon channel, gate metal or fixed charge, and the layer was put at the interface by hand. The potentials have no explicit long-range electrostatics. PET-MAD's energies favour large dipoles more than r²SCAN's do, so it probably exaggerates differences between layers. The slab's free faces can set its gap. The melt's height is fixed by an assumed volume for each oxide, which the added thickness mostly repeats.", "note": "This is one small glass. Its step scatters from glass to glass by 0.6 to 1.2 V, depending on the layer, so only the mean of many is a prediction. A state's shares are as the DFT code divides it among the atoms, and another division would give other shares.", "zero_of_the_shifts": "The blank only adds HfO₂ to HfO₂, which should shift nothing, yet its vacuum step lies 0.26 ± 0.05 V from that of the stack with no layer, for an unknown cause. So the zero of these shifts is unsure by about that much, and those from the blank were mostly more negative than the measured ones.", "threshold_shift_of_all_cells_V": {"mean": 0.095, "standard_error": 0.079, "cells": 124, "mean_from_the_stack_with_no_layer": 0.355}, "r2SCAN": {"vacuum_step_hafnia_less_silica_eV": -2.972, "slab_gap_eV": 3.25, "highest_filled_state_shares": {"O": 0.95, "Si": 0.03, "Hf": 0.0, "Be": 0.01, "Ge": 0.0}, "lowest_empty_state_shares": {"O": 0.4, "Si": 0.0, "Hf": 0.6, "Be": 0.0, "Ge": 0.0}, "threshold_shift_V": 1.706, "largest_force_left_eV_per_angstrom": 0.099, "dopants": {"Be": {"effective_coordination_number": 3.04, "oxygen_bond_angstrom": 1.571, "share_of_its_oxygens_on_Si": 0.8, "share_of_its_oxygens_on_Hf": 0.13}, "Ge": {"effective_coordination_number": 3.89, "oxygen_bond_angstrom": 1.751, "share_of_its_oxygens_on_Si": 0.25, "share_of_its_oxygens_on_Hf": 0.5}}, "Si_O_Si_bridges": 38, "oxygens_on_one_Si": 20, "O_O_bonds": 0}, "structure_from_the_learned_potentials": {"cell_angstrom": [10.5, 10.5, 28.0], "elements": "O O Si O O O O O O Si Si O Si Si Si O O O Si O O O Si O O O Si Si O O Si O O O Si O Si O O Si O O O O O Si O Si O Si Si O O Si Si Si O O O O O Si O O O O Si Si O O O O Hf O O Hf Hf O O Hf O O O Hf O O O O O O O O O Hf O O O Hf Hf O O Hf O Hf O O Hf O Hf O Hf O O O Hf O Hf Hf O O O O O Hf Hf O Hf Hf Hf Hf O O O O O O Hf O O O O Hf O O Be Be O O Ge Be O O O Be O O Be O O Be Ge O", "tags": "011110111000001011111011111000010110111000100010011000110110111011010101211221211111222112112222112221111222212121111222221121121111112211222222111111111111111111", "positions_angstrom": [[4.499, 5.243, 8.079], [1.647, 2.59, 10.018], [5.054, 5.909, 12.305], [3.907, 5.098, 13.08], [1.362, 4.817, 11.569], [5.368, 9.921, 7.909], [9.627, 1.028, 13.546], [7.481, 9.916, 13.352], [9.382, 5.406, 10.975], [0.792, 3.009, 8.73], [7.914, 2.068, 6.455], [8.447, 5.785, 8.589], [2.76, 0.124, 5.715], [0.438, 2.083, 5.945], [8.728, 4.539, 9.808], [2.792, 8.955, 5.302], [8.934, 9.67, 15.527], [9.417, 9.574, 11.628], [8.219, 6.344, 16.028], [6.489, 5.18, 12.55], [8.245, 3.483, 13.455], [0.823, 3.657, 5.56], [3.043, 9.799, 11.179], [3.644, 4.062, 10.211], [0.65, 7.49, 10.973], [6.068, 1.3, 9.881], [2.384, 3.59, 11.091], [3.788, 9.513, 8.102], [1.086, 4.467, 8.011], [6.609, 2.054, 5.45], [2.963, 7.455, 6.132], [1.397, 10.122, 11.08], [4.731, 3.863, 5.825], [5.799, 2.372, 12.29], [3.969, 5.528, 9.59], [4.02, 1.155, 5.296], [1.297, 7.536, 14.255], [2.945, 2.841, 12.423], [3.021, 8.262, 11.66], [8.201, 5.135, 7.132], [9.337, 1.757, 5.702], [6.716, 5.608, 6.563], [8.082, 1.356, 11.477], [8.079, 3.522, 7.159], [2.84, 0.066, 7.334], [6.01, 0.874, 8.325], [5.018, 6.136, 10.693], [5.057, 2.26, 5.983], [9.622, 5.495, 6.361], [8.576, 0.195, 12.437], [6.809, 2.263, 10.981], [3.342, 8.028, 7.609], [1.396, 0.926, 5.255], [5.08, 5.308, 6.55], [9.543, 2.708, 14.046], [7.187, 4.638, 13.855], [7.493, 1.018, 7.646], [3.837, 0.327, 12.08], [7.403, 3.639, 10.303], [1.676, 6.366, 6.149], [2.646, 6.413, 9.639], [4.488, 7.855, 14.388], [9.777, 3.365, 9.312], [4.261, 6.503, 5.752], [3.552, 9.769, 9.652], [7.971, 5.919, 14.527], [0.707, 5.04, 6.499], [0.424, 8.972, 11.63], [0.707, 1.94, 7.527], [5.799, 7.579, 18.718], [5.08, 1.998, 7.596], [5.228, 7.303, 15.723], [9.104, 4.698, 21.206], [5.558, 10.495, 19.02], [4.471, 1.792, 14.224], [3.853, 2.111, 22.312], [7.353, 2.112, 22.314], [0.446, 4.274, 17.346], [5.602, 6.06, 22.687], [0.268, 5.995, 18.59], [2.144, 10.253, 19.157], [2.137, 0.412, 14.717], [2.664, 3.673, 15.146], [9.775, 8.502, 17.316], [0.349, 8.834, 20.93], [9.105, 3.255, 22.736], [3.852, 8.833, 20.927], [0.597, 8.284, 15.53], [9.724, 6.385, 16.579], [3.856, 6.112, 20.728], [8.993, 4.826, 19.074], [3.565, 8.067, 17.805], [7.347, 8.832, 20.929], [9.097, 9.946, 21.213], [7.35, 6.113, 20.728], [9.098, 0.812, 22.686], [6.813, 10.231, 16.804], [5.272, 8.749, 17.099], [5.6, 9.95, 21.216], [7.357, 3.583, 20.92], [2.102, 3.253, 22.73], [0.451, 0.805, 18.624], [1.907, 2.076, 18.104], [5.644, 3.961, 16.981], [5.695, 4.97, 18.946], [0.353, 6.114, 20.727], [5.605, 4.7, 21.205], [5.601, 0.815, 22.693], [0.349, 7.357, 22.316], [9.069, 10.033, 18.891], [3.851, 7.358, 22.316], [2.886, 7.679, 14.474], [9.097, 8.501, 22.741], [0.898, 7.741, 18.106], [9.044, 3.514, 17.386], [3.971, 5.181, 17.01], [7.407, 6.406, 18.709], [0.351, 2.11, 22.31], [2.1, 6.058, 22.683], [3.855, 3.582, 20.918], [2.101, 0.811, 22.683], [0.349, 0.863, 20.727], [9.465, 2.588, 15.664], [7.422, 0.786, 18.512], [7.347, 7.357, 22.317], [0.328, 3.436, 13.539], [2.419, 3.797, 17.016], [2.1, 9.945, 21.211], [0.336, 10.222, 14.897], [3.959, 6.379, 18.636], [4.85, 9.481, 14.674], [9.297, 2.011, 18.601], [7.046, 2.598, 17.686], [4.012, 0.076, 16.765], [3.858, 0.863, 20.729], [2.1, 8.5, 22.739], [3.679, 0.942, 18.557], [0.359, 10.365, 16.919], [7.348, 0.863, 20.73], [0.353, 3.583, 20.916], [5.598, 8.504, 22.745], [2.104, 4.697, 21.205], [9.101, 6.06, 22.685], [5.603, 3.257, 22.731], [0.78, 4.785, 13.078], [0.27, 5.93, 11.028], [7.517, 5.108, 16.945], [7.623, 7.647, 16.794], [7.425, 10.429, 15.075], [2.274, 7.353, 10.713], [6.121, 3.922, 14.911], [4.256, 2.68, 17.613], [6.996, 1.549, 14.874], [3.246, 3.846, 13.702], [0.772, 6.142, 13.773], [9.085, 7.392, 18.965], [5.961, 2.294, 14.007], [5.201, 7.358, 13.06], [2.201, 5.198, 19.004], [4.181, 1.751, 12.506], [3.818, 0.4, 15.0], [0.724, 8.807, 13.264]]}, "structure_after_r2SCAN": {"cell_angstrom": [10.5, 10.5, 28.0], "elements": "O O Si O O O O O O Si Si O Si Si Si O O O Si O O O Si O O O Si Si O O Si O O O Si O Si O O Si O O O O O Si O Si O Si Si O O Si Si Si O O O O O Si O O O O Si Si O O O O Hf O O Hf Hf O O Hf O O O Hf O O O O O O O O O Hf O O O Hf Hf O O Hf O Hf O O Hf O Hf O Hf O O O Hf O Hf Hf O O O O O Hf Hf O Hf Hf Hf Hf O O O O O O Hf O O O O Hf O O Be Be O O Ge Be O O O Be O O Be O O Be Ge O", "tags": "011110111000001011111011111000010110111000100010011000110110111011010101211221211111222112112222112221111222212121111222221121121111112211222222111111111111111111", "positions_angstrom": [[4.499, 5.243, 8.079], [1.683, 2.588, 10.003], [5.234, 5.898, 12.228], [4.105, 5.109, 13.049], [1.461, 4.804, 11.546], [5.368, 9.921, 7.909], [9.772, 1.004, 13.431], [7.622, 9.902, 13.285], [9.456, 5.404, 10.952], [0.792, 3.009, 8.73], [7.914, 2.068, 6.455], [8.447, 5.785, 8.589], [2.76, 0.124, 5.715], [0.438, 2.083, 5.945], [8.762, 4.553, 9.793], [2.792, 8.955, 5.302], [9.137, 9.644, 15.432], [9.51, 9.535, 11.55], [8.449, 6.305, 15.922], [6.671, 5.175, 12.466], [8.422, 3.443, 13.356], [0.823, 3.657, 5.56], [3.124, 9.785, 11.188], [3.732, 4.03, 10.201], [0.741, 7.462, 10.943], [6.087, 1.296, 9.88], [2.463, 3.562, 11.059], [3.788, 9.513, 8.102], [1.086, 4.467, 8.011], [6.609, 2.054, 5.45], [2.963, 7.455, 6.132], [1.484, 10.114, 11.09], [4.731, 3.863, 5.825], [5.922, 2.352, 12.265], [4.03, 5.501, 9.587], [4.02, 1.155, 5.296], [1.482, 7.521, 14.196], [3.078, 2.842, 12.394], [3.11, 8.246, 11.666], [8.201, 5.135, 7.132], [9.337, 1.757, 5.702], [6.716, 5.608, 6.563], [8.178, 1.329, 11.388], [8.079, 3.522, 7.159], [2.84, 0.066, 7.334], [6.01, 0.874, 8.325], [5.138, 6.105, 10.627], [5.057, 2.26, 5.983], [9.622, 5.495, 6.361], [8.693, 0.176, 12.34], [6.893, 2.246, 10.93], [3.342, 8.028, 7.609], [1.396, 0.926, 5.255], [5.08, 5.308, 6.55], [9.711, 2.664, 13.951], [7.383, 4.616, 13.753], [7.493, 1.018, 7.646], [3.923, 0.302, 12.104], [7.445, 3.639, 10.277], [1.676, 6.366, 6.149], [2.713, 6.382, 9.668], [4.679, 7.808, 14.28], [9.794, 3.356, 9.323], [4.261, 6.503, 5.752], [3.588, 9.766, 9.656], [8.206, 5.873, 14.423], [0.707, 5.04, 6.499], [0.51, 8.941, 11.584], [0.707, 1.94, 7.527], [6.051, 7.526, 18.609], [5.08, 1.998, 7.596], [5.446, 7.231, 15.593], [9.376, 4.657, 21.107], [5.828, 10.46, 18.95], [4.647, 1.763, 14.198], [4.125, 2.07, 22.212], [7.625, 2.071, 22.214], [0.695, 4.235, 17.258], [5.874, 6.019, 22.587], [0.515, 5.974, 18.483], [2.41, 10.216, 19.065], [2.34, 0.343, 14.665], [2.882, 3.655, 15.083], [9.997, 8.487, 17.222], [0.621, 8.793, 20.831], [9.377, 3.214, 22.636], [4.124, 8.792, 20.828], [0.819, 8.286, 15.478], [9.948, 6.352, 16.494], [4.128, 6.071, 20.628], [9.25, 4.789, 18.981], [3.821, 8.012, 17.694], [7.619, 8.791, 20.829], [9.369, 9.905, 21.114], [7.622, 6.072, 20.628], [9.37, 0.771, 22.586], [7.049, 10.195, 16.731], [5.519, 8.678, 16.961], [5.872, 9.909, 21.117], [7.629, 3.542, 20.82], [2.374, 3.212, 22.63], [0.728, 0.763, 18.52], [2.169, 2.017, 17.975], [5.905, 3.893, 16.881], [5.969, 4.918, 18.865], [0.625, 6.073, 20.627], [5.877, 4.659, 21.105], [5.873, 0.774, 22.593], [0.621, 7.316, 22.217], [9.329, 9.992, 18.818], [4.123, 7.317, 22.217], [3.076, 7.658, 14.397], [9.369, 8.46, 22.641], [1.136, 7.722, 18.007], [9.304, 3.473, 17.291], [4.255, 5.137, 16.927], [7.664, 6.36, 18.605], [0.623, 2.069, 22.21], [2.372, 6.017, 22.583], [4.127, 3.541, 20.818], [2.373, 0.77, 22.584], [0.621, 0.822, 20.627], [9.647, 2.514, 15.573], [7.685, 0.749, 18.42], [7.619, 7.316, 22.218], [0.508, 3.411, 13.508], [2.678, 3.769, 16.942], [2.372, 9.904, 21.112], [0.522, 10.217, 14.797], [4.232, 6.332, 18.534], [5.056, 9.42, 14.602], [9.574, 1.968, 18.489], [7.304, 2.564, 17.631], [4.266, 0.018, 16.683], [4.13, 0.822, 20.629], [2.372, 8.46, 22.639], [3.952, 0.891, 18.451], [0.56, 10.349, 16.822], [7.62, 0.822, 20.63], [0.625, 3.542, 20.816], [5.87, 8.463, 22.646], [2.376, 4.656, 21.105], [9.373, 6.019, 22.585], [5.875, 3.216, 22.632], [0.93, 4.773, 13.052], [0.357, 5.9, 10.984], [7.764, 5.062, 16.841], [7.84, 7.606, 16.69], [7.627, 10.417, 14.996], [2.364, 7.326, 10.731], [6.329, 3.915, 14.823], [4.51, 2.634, 17.53], [7.176, 1.534, 14.81], [3.434, 3.86, 13.634], [0.946, 6.116, 13.762], [9.332, 7.355, 18.878], [6.129, 2.244, 13.923], [5.394, 7.369, 12.935], [2.46, 5.167, 18.909], [4.3, 1.739, 12.48], [4.025, 0.334, 14.919], [0.833, 8.765, 13.215]]}, "run_times": ["melt and quench of 2 cells with the learned potential PET-MAD, 64 runs (162 atoms): 2,275 to 5,627 s each on 4 vCPUs (AMD EPYC, Intel Xeon).", "r²SCAN relaxation, 128 runs (162 atoms): 109 to 960 s each on 16 vCPUs (AMD EPYC, Intel Xeon).", "HSE06 single point, 4 runs (162 atoms): 334 to 816 s each on 16 vCPUs (AMD EPYC, Intel Xeon)."]}